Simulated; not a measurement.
{"formula": "Sr4MgNb3O12", "space_group": "Im-3m", "property": "optical response and colour of a metal", "method": {"name": "r²SCAN", "program": "dft", "known_error": "In our tests on 21 metals, its reflectance near 633 nm missed the measured one by 4 percentage points in the median, but by 19 to 28 in copper, TiN and AuAl₂, and in an earlier test by 38 in VN."}, "notes": ["The spectrum is that of independent particles, without local fields or spin–orbit coupling. The free electrons' damping isn't calculated, but taken as 0.1 eV. The transitions between bands are smeared by 0.1 eV, and their lifetimes, which would smooth peaks and dips, are left out.", "A reflectance is a flat surface's at normal incidence, and the colour is that of its mirror reflection in daylight. They and ε are means over polarisations. The film is free-standing and has that mean ε, and the sunlight is AM1.5G. The sphere is far smaller than the wavelength, and a value for a range is a mean over photon energy.", "Correlation, which makes the electrons of a narrow d band heavier, is left out, so the real plasma energies are probably lower.", "The lowest plasmon is taken as the first energy at which ε₁ rises through zero with an ε₂ under 2, or under 5 if that zero is sharp. The strongest peak of energy loss can lie far higher."], "caution": "The crystal's structure or ground state is in some doubt; see the notes after the results.", "structure": {"cell": {"a": 8.034}, "sites": [["Sr", "8c", 0.25, 0.25, 0.25], ["Mg", "2a", 0, 0, 0], ["Nb", "6b", 0, 0.5, 0.5], ["O", "12d", 0.25, 0, 0.5], ["O", "12e", 0.2572, 0, 0]], "relaxed_in": "r²SCAN", "starting_structure": "a calculated one from the Alexandria database"}, "values": {"unscreened_plasma_energy_of_free_electrons_eV": 2.18, "lowest_plasmon_eV": 1.05, "interband_onset_eV": null, "width_of_clear_window_above_plasmon_eV": 2.72, "reflectance_percent": {"450 nm": 13, "550 nm": 11, "633 nm": 9, "650 nm": 8}, "permittivity_at_633_nm": {"ε1": 3.3, "ε2": 0.24}, "interband_ε2": {"0.5 eV": 0.75, "0.75 eV": 0.0, "1 eV": 0.0, "1.25 eV": 0.03, "1.5 eV": 0.17, "2 eV": 0.15, "3 eV": 0.05, "5 eV": 4.0}, "colour_CIELAB": {"L*": 39, "a*": -1, "b*": -8, "C*": 8}, "sunlight_absorbed_by_an_opaque_piece_percent": 80, "daylight_through_a_10_nm_film_percent": 96, "absorption_of_a_small_sphere_in_water_um2_per_um3": {"400 to 700 nm": 0.64, "700 to 1350 nm": 2.6}, "mean_interband_ε2_from_800_to_2500_nm": 0.08}, "ground_state": {"method": "r²SCAN", "program": "dft", "energy_above_hull_meV_per_atom": 37, "magnetic_order": "none"}, "notes_on_the_results": {"notes": ["With the transitions between bands, the lowest plasmon lies at 1.05 eV, where the mean ε₁ rises through zero and ε₂, with the free electrons' part, is 0.41.", "Up to 8 eV, the mean ε₂ of the transitions between bands has local peaks of 0.48 at 1.7 eV and 7.9 at 5.6 eV. It is already over 1 at 0.3 eV, the lowest energy that is looked at, so no onset is given. But it falls under 1 higher up. Counting only energies below 5 eV, it stays there longest from 0.47 eV, and that stretch ends at 3.78 eV. It stays under 1 from the plasmon up to 3.78 eV, which is a clear window of 2.72 eV.", "Between 0.5 and 5 eV, a small sphere of it in water absorbs with its most prominent peak at 0.81 eV, where its cross-section for each volume is 95 μm² per μm³ and ε is −3.4 + 0.88i. The sphere's plasmon needs ε₁ near −3.5 and a small ε₂.", "The remaining notes are on the crystal's structure and ground state.", "The ground state's Fermi level lies about 0.3 eV above a gap of about 3.1 eV, with 1 electron between them for every 20 atoms. A functional without exact exchange, or a high symmetry, can spread out a carrier that the real crystal traps."]}, "run_times": {"this_property": ["r²SCAN single point with independent-particle optics (20 atoms, 7×7×7 k-mesh, 200 bands, k·p interpolation between the k-points): 80 s on 4 vCPUs (AMD EPYC)."]}}